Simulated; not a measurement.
{"formula": "Sc5Ru4In", "space_group": "P4/mmm", "property": "Mössbauer parameters", "of": {"nucleus": "99Ru"}, "method": {"name": "r²SCAN", "program": "dft", "known_error": "In our tests its isomer shifts missed 11 measured ones by 0.06 mm/s on average, of a range of 1.9."}, "notes": ["The parameters are for atoms at rest. Velocities are for the γ ray of 89.4 keV. The coupling is eQVzz, for the excited level's tabulated quadrupole moment Q of +231 mb (Stone, IAEA, INDC(NDS)-0833, 2021). A site's number counts its element's sites in the structure's order.", "The isomer shift is against Ru metal, from the density at the nucleus by a straight line that is fitted to the measured shifts of 11 sites. Four of those are complex ions, which we calculated in salts of our own choice. We haven't compared this nucleus's calculated couplings with measured ones.", "Spin–orbit coupling is left out, which can move the gradients at and beside In. In our tests it moved some heavy elements' by next to nothing, and Bi's in Bi₂Se₃ by over half."], "values": {"sites": {"Ru1": {"isomer_shift_mm_per_s": -0.14, "quadrupole_coupling_mm_per_s": -0.14, "Vzz_1e21_V_per_m2": -1.79, "asymmetry": 0, "Vzz_axis": "along c"}, "Ru2": {"isomer_shift_mm_per_s": -0.07, "quadrupole_coupling_mm_per_s": 0.25, "Vzz_1e21_V_per_m2": 3.29, "asymmetry": 0, "Vzz_axis": "along c"}}, "mean_isomer_shift_mm_per_s": -0.11}, "structure": {"cell": {"a": 3.233, "c": 16.776}, "sites": [["Sc", "1a", 0, 0, 0], ["Sc", "2g", 0, 0, 0.1875], ["Sc", "2g", 0, 0, 0.3719], ["Ru", "2h", 0.5, 0.5, 0.0956], ["Ru", "2h", 0.5, 0.5, 0.2869], ["In", "1d", 0.5, 0.5, 0.5]], "relaxed_in": "r²SCAN", "starting_structure": "a calculated one from the Open Quantum Materials Database"}, "ground_state": {"method": "r²SCAN", "program": "dft", "energy_above_hull_meV_per_atom": 2, "magnetic_order": "none"}, "notes_on_the_results": {"notes": ["By Löwdin's projections, Ru1's d orbitals hold 7.62 electrons, and dxy + dx²−y² − (dxz + dyz)/2 − dz² is 0.00, with z along the axis of Vzz; Ru2's d orbitals hold 7.58 electrons, and dxy + dx²−y² − (dxz + dyz)/2 − dz² is −0.02, with z along the axis of Vzz. These counts move charge from anions to cations, so they compare only between sites with like neighbours, and to about 0.03 electron. A positive imbalance makes Vzz more positive, but uneven p orbitals, which aren't counted, often outweigh it."]}, "run_times": {"this_property": ["r²SCAN single point with electric field gradients, 2 runs (10 atoms): 10 s (1,176 k-points) and 16 s (2,352 k-points) on 16 vCPUs (AMD EPYC).", "r²SCAN single point (10 atoms, 484 k-points): 20 s on 4 vCPUs (AMD EPYC).", "Together these used 8.3 vCPU-minutes."]}}